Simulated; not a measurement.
{"formula": "Pr3Ga3Ge2O10S3", "space_group": "P-62c", "property": "relaxed structure and ground state", "method": {"name": "r²SCAN+D3", "program": "our DFT code", "in_general": "The crystal is relaxed with density functional theory in our DFT code, a plane-wave PAW code, using r²SCAN+D3, with spin. That is r²SCAN, a meta-GGA functional, with the D3(BJ) correction for dispersion forces. DFT starts from a learned potential's guess (PET-MAD or PET-OMat) where that lies near the starting structure, and from the starting structure too where the guess goes far. A few collinear magnetic orders are tried wherever a moment survives, and the relaxation keeps the starting symmetry unless such an order lowers it. All this is at 0 K, for perfectly ordered crystals, without zero-point energy, spin–orbit coupling or a Hubbard U. D3 adds an attraction between pairs of atoms, whose strength goes by their elements and their numbers of neighbours. It is used with Becke–Johnson damping and without its three-body term. D4 has one, but its pair terms differ too, since they depend on charges and have other fitted numbers. In the binding between layers, chains or molecules, that difference outweighed the triples in about half of 38 crystals that we compared. For some elements the pairs' strength can change abruptly with the number of neighbours, which put steps of up to 75 meV per atom in the energies of their measured crystals as we scaled the cells. Such steps turned up with Cr, Mn, Fe, Co, Ni, Ge, Mo, Tc, Ru, Pd, In, Sn, W, Re, Tl and Pb, though seldom with some of them.", "caveats": ["Holding 4f in the core leaves false steps in formation energy. Beyond La's own error against measurement, our sesquioxides in plain r²SCAN are bound too weakly by 0.4 eV for each Pr, 0.25 for Nd and 0.1 for Sm, and too strongly by up to 0.1 for Tb to Er and 0.2 for Tm.", "The steps are smaller in alloys. The energy above competing phases mostly cancels these steps. A frozen 4f shell overstates the lanthanides' contraction. In our r²SCAN tests against measured cells, insulators' volumes were typically 2% too large with Pr or Nd and 1 to 2% too small with Dy to Tm, against 0.5% too large with Y, La or Lu.", "Pr's filled 4f level can really lie above the anions' bands, and narrow the gap greatly. Pr₂O₃'s measured optical gap is 3.9 eV (quoted by Boust et al., arXiv:2110.00400), while in our test HSE06 gave 5.3 with that shell frozen.", "The starting structure is from Yan et al., Dalton Transactions, 2025, doi:10.1039/d5dt01100k, with one misprinted coordinate corrected.", "Our PAW files hold the 4f electrons of Pr in the core, as those of a trivalent ion, so its 4f moments and levels are left out unless a method treats that shell by name."]}, "notes": ["Pr is calculated as trivalent, with its 4f electrons held in the core, so their moment and levels are left out. Its PAW file is pslibrary's, regenerated by Quantum ESPRESSO 7.5's atomic code with an added f projector that was set by agreement with VASP.", "The dispersion term of r²SCAN+D3 can change abruptly with an atom's number of neighbours. As we scaled measured crystals' cells, this put steps of up to 5 meV per atom in the energies of some with Ge. We didn't check this crystal or its elements' references for such a step. One could make its cell and energy wrong."], "values": {"volume_Å3_per_atom": 15.43, "density_g_per_cm3": 5.3, "formation_energy_eV_per_atom": -2.376, "band_gap_eV": 3.77, "magnetic_order_without_4f_moments": "none"}, "structure": {"cell": {"a": 10.062, "c": 7.39}, "sites": [["Pr", "6h", 0.0308, 0.3847, 0.25], ["Ga", "6g", 0.8096, 0, 0], ["Ge", "4f", "1/3", "2/3", 0.0072], ["O", "2c", "1/3", "2/3", 0.25], ["O", "6g", 0.177, 0, 0], ["O", "12i", 0.16, 0.5034, 0.5368], ["S", "6h", 0.0176, 0.6908, 0.25]], "relaxed_in": "r²SCAN+D3", "starting_structure": "a measured one, from a paper's table", "before_relaxation": {"space_group": "P-62c", "cell": {"a": 10.092, "c": 7.425}, "sites": [["Pr", "6h", 0.0239, 0.3814, 0.25], ["Ga", "6g", 0.8094, 0, 0], ["Ge", "4f", "1/3", "2/3", 0.0114], ["O", "2c", "1/3", "2/3", 0.25], ["O", "6g", 0.1764, 0, 0], ["O", "12i", 0.16, 0.5033, 0.5342], ["S", "6h", 0.0163, 0.6903, 0.25]]}}, "notes_on_the_results": {"notes": ["Relaxed Pr₃Ga₃Ge₂O₁₀S₃: space group P-62c, 42 atoms in the primitive cell, 15.43 Å³ per atom, 5.30 g/cm³", "Neighbours: Pr has 7 O at 2.35 to 2.95 Å and 2 S at 3.13 and 3.15 Å [1 more S at 3.84 Å]. Ga has 2 O at 1.85 Å (113° apart) and 2 S at 2.25 Å [GaO₂S₂ tetrahedron, angles 105 to 113°]. Ge has 4 O (3 at 1.73 and 1 at 1.79 Å) [GeO₄, with angles of 101 and 117°]. O1 has 2 Ge at 1.79 Å (180° apart) and 3 Pr at 2.95 Å. O2 has 2 Ga at 1.85 Å (127° apart) and 2 Pr at 2.69 Å. O3 has 1 Ge at 1.73 Å and 2 Pr at 2.35 and 2.46 Å. S has 2 Ga at 2.25 Å (110° apart) and 2 Pr at 3.13 and 3.15 Å. The shortest Ga–Ga distance is 3.32 Å, Pr–Ge 3.45 Å, Ge–Ge 3.59 Å, Pr–Ga 3.60 Å and Pr–Pr 3.73 Å.", "Formation energy: −2.376 eV per atom, from double hcp Pr (space group P6_3/mmc), α-Ga (space group Cmce), Ge (space group Fd-3m), O₂ molecules and orthorhombic S₈ (space group Fddd).", "Holding 4f in the core leaves false steps in formation energy. Beyond La's own error against measurement, our sesquioxides in plain r²SCAN are bound too weakly by 0.4 eV for each Pr, 0.25 for Nd and 0.1 for Sm, and too strongly by up to 0.1 for Tb to Er and 0.2 for Tm. Gd's and Lu's, with 4f in the valence, are 0.15 and 0.2 too weak on that scale. The steps are smaller in alloys. The energy above competing phases mostly cancels these steps. A frozen 4f shell overstates the lanthanides' contraction. In our r²SCAN tests against measured cells, insulators' volumes were typically 2% too large with Pr or Nd and 1 to 2% too small with Dy to Tm, against 0.5% too large with Y, La or Lu. Pr's filled 4f level can really lie above the anions' bands, and narrow the gap greatly. Pr₂O₃'s measured optical gap is 3.9 eV (quoted by Boust et al., arXiv:2110.00400), while in our test HSE06 gave 5.3 with that shell frozen.", "Magnetism: no moments survive from a start with parallel spins. Pr's 4f moment is left out, since its 4f electrons are held in the core.", "Band gap (r²SCAN+D3): 3.77 eV. Whether it is direct is left open, since the calculated cell is nearly 2 copies of a smaller one, whose bands it folds together."]}, "run_times": {"this_calculation": ["The learned potential PET-OMat, first guess at the structure, which DFT may not use (42 atoms): 14 s on 4 vCPUs (AMD EPYC).", "Our DFT code, r²SCAN+D3 single point, 2 runs (42 atoms): 35 s (80 k-points) and 38 s (3×3×3 k-mesh, spin-polarised) on 16 vCPUs.", "Our DFT code, r²SCAN+D3 relaxation (42 atoms, 3×3×3 k-mesh, 7 steps): 23 s on 16 vCPUs (AMD EPYC).", "Our DFT code, r²SCAN+D3 single point with band energies, 2 runs (42 atoms, 3×3×3 k-mesh): 29 s (bands at 24 k-points) and 37 s (bands at 12 k-points) on 16 vCPUs.", "s-dftd3, D3 dispersion energies at several volumes (42 atoms): 1 s on 4 vCPUs (AMD EPYC).", "Together these used 44 vCPU-minutes."]}}